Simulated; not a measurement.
{"material": "R-3m Sb(0001) on Cmcm NbB(001)", "family": "joints between two conductors", "design": {"substrate": "NbB", "film": "Sb", "fit": 1}, "method": "One abrupt interface between two stoichiometric slabs in vacuum, at 0 K, with the film strained to the substrate. Indices are on the axes of each space group's standard setting. Each crystal was relaxed beforehand in r²SCAN+rVV10 in VASP. The learned potential PET-MAD ranked its faces and endings, and with D3 chose the arrangement, and but for magnetic metals and some other magnets set the film's thinning and inner displacements and each slab's far face, which DFT holds as they are. r²SCAN+rVV10 in our DFT code (PAW, 480 eV, dipole correction) relaxed up to 6 Å on each side of the interface, and the same atoms of each slab alone, for up to three pairs of endings. The values are those of the pair with the highest work of separation less the cost of its two cuts, which is the potential's less what the bare slabs gain in DFT.", "check_against_measurements": {"summary": "The works were compared with published values for 30 pairs. The 6 pairs of solid elements, whose values rest on estimated surface energies, were 0.27 J/m² off (root mean square), but the 24 of a metal on a carbide, nitride or boride, mostly measured as liquid drops and then raised by 28% (the median by which the solid metals' calculated surface energies exceed their liquids' measured surface tensions), were 1.3 J/m² too high on average, and their differences hardly beat predicting none (1.15 against 1.26 J/m²). The work functions of 41 faces, nearly all of elements, were 0.31 eV off, and 0.11 eV too low on average. Works between other compounds, and the distance, are unchecked. About a fifth of the library was added after this comparison: most of its magnets, ordered alloys and semimetals, every crystal of over 24 atoms, and those with Pr, Nd or a noble gas.", "properties": {"work of separation": {"bar": "missed, with an error in a change of 1.18 J/m², against a bar of 0.45 and 1.44 for predicting no change", "least_change_taken_as_resolved": "1.45 J/m²"}, "contact potential": {"bar": "missed, with an error in a change of 0.41 eV, against a bar of 0.30 and 0.82 for predicting no change", "least_change_taken_as_resolved": "0.45 eV"}}}, "warnings": ["Nothing tests how far the two crystals would react in time, or whether this interface could be grown. Other faces, endings or oxygen contents can give very different values."], "caution": "Some of these results are doubtful; see the notes after them.", "substrate": {"formula": "NbB", "space_group": "Cmcm", "lattice_lengths_A": [3.292, 8.725, 3.164], "face": "(001)", "cells_in_the_ending": 1, "outer_planes_before_relaxing": "NbB, NbB at 1.6 Å", "on_the_relaxed_bare_face": "each element's outermost atom lies at a depth of 0.0 Å for Nb and 0.1 Å for B", "bare_work_function_eV": 3.46}, "film": {"formula": "Sb", "space_group": "R-3m", "lattice_lengths_A": [4.33, 4.33, 11.337], "face": "(0001)", "cells_in_the_ending": 1, "outer_planes_before_relaxing": "Sb, Sb at 1.5 Å", "note": "The lattice lengths are the unstrained crystal's, and the bare levels the strained film's.", "bare_work_function_eV": 4.24}, "fit": "8 cells of Sb(0001) on 9 of NbB(001), with [1-210] along [010], in 129.3 Å² and 208 atoms; the film is strained by +0.8% and −1.2% in the plane and +0.3% along its normal", "values": {"work_of_separation_J_per_m2": 1.93, "shortest_distance_across_A": 2.35, "contact_potential_eV": 0.78}, "standard_errors": {}, "definitions": {"work_of_separation_J_per_m2": "The energy to part the interface into two relaxed slabs, with the film still strained.", "shortest_distance_across_A": "The shortest distance between an atom of the substrate and one of the film.", "contact_potential_eV": "The film's work function less the substrate's, on the bare faces that join."}, "search": ["the learned potential PET-MAD, with D3's dispersion, relaxed 32 placings, and has a work of separation of 2.17 J/m² for this one", "NbB ends, before relaxing and in one cell of its face, in NbB, NbB at 1.6 Å", "Sb ends, before relaxing and in one cell of its face, in Sb, Sb at 1.5 Å"], "other_endings": [], "bonding": "shortest distance across 2.35 Å (Sb–B, the film's atom first); contacts within 1.17 times their covalent radii and 0.7 Å of both atoms' shortest: Sb–B 7.7 per nm² at 2.35–2.55 Å, Sb–Nb 23.2 per nm² at 2.79–3.22 Å", "structure": {"cell_A": [[0.0, 8.725, 0.0], [-14.815, 4.362, 0.0], [0.0, 0.0, 40.32]], "symbols": "Nb B Nb B Nb B Nb B Nb B Nb B Nb B Nb B Nb B Nb B Nb B Nb B Nb B Nb B Nb B Nb B Nb B Nb B Nb B Nb B Nb B Nb B Nb B Nb B Nb B Nb B Nb B Nb B Nb B Nb B Nb B Nb B Nb B Nb B Nb B Nb B Nb B Nb B Nb B Nb B Nb B Nb B Nb B Nb B Nb B Nb B Nb B Nb B Nb B Nb B Nb B Nb B Nb B Nb B Nb B Nb B Nb B Nb B Nb B Nb B Nb B Nb B Nb B Nb B Nb B Nb B Nb B Nb B Nb B Nb B Nb B Nb B Sb Sb Sb Sb Sb Sb Sb Sb Sb Sb Sb Sb Sb Sb Sb Sb Sb Sb Sb Sb Sb Sb Sb Sb Sb Sb Sb Sb Sb Sb Sb Sb Sb Sb Sb Sb Sb Sb Sb Sb Sb Sb Sb Sb Sb Sb Sb Sb Sb Sb Sb Sb Sb Sb Sb Sb Sb Sb Sb Sb Sb Sb Sb Sb", "substrate_atoms": 144, "positions_from_the_learned_potential_A": [[-9.88, 9.92, 7.01], [-9.88, 3.95, 7.09], [-11.52, 11.81, 8.52], [-11.52, 9.26, 8.59], [-9.88, 10.0, 10.14], [-9.88, 3.86, 10.16], [-11.52, 11.82, 11.73], [-11.52, 9.24, 11.73], [-9.88, 10.0, 13.31], [-9.88, 3.86, 13.32], [-11.53, 11.83, 14.91], [-11.53, 9.24, 14.88], [-9.88, 10.02, 16.48], [-9.87, 3.84, 16.48], [-11.54, 11.88, 18.15], [-11.55, 9.21, 17.88], [-8.23, 5.56, 7.01], [-8.23, 8.32, 7.09], [-9.88, 7.44, 8.52], [-9.88, 4.9, 8.59], [-8.23, 5.64, 10.14], [-8.23, 8.22, 10.16], [-9.88, 7.46, 11.73], [-9.88, 4.88, 11.73], [-8.23, 5.64, 13.31], [-8.23, 8.22, 13.32], [-9.87, 7.47, 14.91], [-9.88, 4.88, 14.89], [-8.23, 5.66, 16.49], [-8.22, 8.21, 16.48], [-9.88, 7.49, 18.08], [-9.89, 4.85, 17.94], [-6.58, 9.92, 7.01], [-6.58, 3.95, 7.09], [-8.23, 3.08, 8.52], [-8.23, 9.26, 8.59], [-6.58, 10.0, 10.14], [-6.59, 3.86, 10.16], [-8.23, 3.09, 11.73], [-8.23, 9.24, 11.73], [-6.58, 10.0, 13.31], [-6.58, 3.86, 13.32], [-8.23, 3.11, 14.91], [-8.23, 9.24, 14.89], [-6.58, 10.03, 16.5], [-6.6, 3.84, 16.49], [-8.24, 3.14, 18.11], [-8.24, 9.21, 17.96], [-4.94, 5.56, 7.01], [-4.94, 8.32, 7.09], [-6.58, 7.44, 8.52], [-6.59, 4.9, 8.59], [-4.94, 5.64, 10.14], [-4.94, 8.22, 10.16], [-6.58, 7.46, 11.73], [-6.58, 4.88, 11.73], [-4.94, 5.64, 13.32], [-4.94, 8.22, 13.32], [-6.58, 7.47, 14.91], [-6.58, 4.88, 14.89], [-4.93, 5.64, 16.52], [-4.93, 8.19, 16.48], [-6.54, 7.5, 18.09], [-6.56, 4.85, 17.94], [-3.29, 1.19, 7.01], [-3.29, 3.95, 7.09], [-4.94, 3.08, 8.52], [-4.94, 9.26, 8.59], [-3.29, 1.27, 10.14], [-3.29, 3.86, 10.16], [-4.94, 3.09, 11.73], [-4.94, 9.24, 11.73], [-3.29, 1.28, 13.31], [-3.29, 3.86, 13.31], [-4.94, 3.11, 14.91], [-4.94, 9.24, 14.89], [-3.29, 1.29, 16.48], [-3.29, 3.83, 16.46], [-4.92, 3.2, 18.15], [-4.93, 9.22, 17.91], [-1.65, 5.56, 7.01], [-1.65, 8.32, 7.09], [-3.29, 7.44, 8.52], [-3.29, 4.9, 8.59], [-1.65, 5.64, 10.14], [-1.65, 8.22, 10.16], [-3.29, 7.46, 11.73], [-3.29, 4.88, 11.73], [-1.65, 5.64, 13.31], [-1.65, 8.22, 13.32], [-3.29, 7.46, 14.91], [-3.29, 4.88, 14.89], [-1.63, 5.64, 16.51], [-1.66, 8.19, 16.49], [-3.28, 7.48, 18.15], [-3.27, 4.85, 17.9], [-14.81, 5.56, 7.01], [-14.81, 8.32, 7.09], [-1.65, 3.08, 8.52], [-1.65, 0.54, 8.59], [-0.0, 1.27, 10.14], [-0.0, 3.86, 10.16], [-1.65, 3.09, 11.73], [-1.65, 0.51, 11.73], [-14.81, 5.64, 13.31], [-14.81, 8.22, 13.31], [-1.65, 3.1, 14.9], [-1.65, 0.51, 14.89], [-14.81, 5.64, 16.49], [-14.8, 8.18, 16.45], [-1.62, 3.14, 18.05], [-1.64, 0.5, 17.93], [-13.17, 9.92, 7.01], [-13.17, 3.95, 7.09], [-14.81, 11.81, 8.52], [-0.0, 4.9, 8.59], [-13.17, 10.0, 10.14], [-13.17, 12.58, 10.16], [0.0, 7.46, 11.73], [-0.0, 4.88, 11.73], [-13.17, 10.0, 13.31], [-13.17, 12.58, 13.32], [-0.0, 7.46, 14.91], [-14.81, 9.23, 14.88], [-13.18, 10.0, 16.52], [-13.2, 12.55, 16.5], [-0.05, 7.45, 18.12], [-14.81, 9.15, 17.9], [-11.52, 5.56, 7.01], [-11.52, 8.32, 7.09], [-13.17, 7.44, 8.52], [-13.17, 4.9, 8.59], [-11.52, 5.64, 10.14], [-11.52, 8.22, 10.16], [-13.17, 7.46, 11.73], [-13.17, 4.88, 11.73], [-11.52, 5.64, 13.32], [-11.52, 8.22, 13.31], [-13.17, 7.46, 14.9], [-13.17, 4.87, 14.89], [-11.53, 5.64, 16.53], [-11.52, 8.18, 16.47], [-13.15, 7.53, 18.21], [-13.17, 4.85, 17.94], [-5.84, 8.65, 33.31], [-7.06, 6.47, 31.8], [-8.27, 8.65, 29.48], [-9.5, 6.47, 27.98], [-7.04, 6.46, 25.71], [-8.28, 8.69, 24.18], [-5.0, 6.99, 20.55], [-8.12, 5.67, 19.53], [-9.54, 10.83, 33.31], [-10.76, 8.65, 31.8], [-11.98, 10.83, 29.48], [-13.2, 8.65, 27.98], [-10.74, 8.64, 25.71], [-12.01, 10.91, 24.17], [-8.66, 2.78, 21.61], [-10.0, 9.94, 19.51], [-13.24, 4.29, 33.31], [-14.47, 10.83, 31.8], [-0.86, 8.65, 29.48], [-2.09, 6.47, 27.98], [-14.45, 10.83, 25.71], [-0.89, 8.64, 24.25], [-13.28, 4.17, 22.31], [-13.38, 10.85, 20.3], [-2.13, 2.1, 33.31], [-3.36, 8.65, 31.8], [-4.57, 2.1, 29.48], [-5.79, 8.65, 27.98], [-3.34, 8.64, 25.71], [-4.39, 2.12, 24.07], [-1.93, 1.98, 22.22], [-3.31, 1.22, 19.56], [-5.84, 4.29, 33.31], [-7.06, 2.11, 31.8], [-8.27, 4.29, 29.48], [-9.5, 10.83, 27.98], [-7.04, 2.1, 25.71], [-8.26, 4.26, 24.24], [-5.19, 4.2, 20.99], [-6.57, 9.96, 19.57], [-9.54, 6.47, 33.31], [-10.76, 4.29, 31.8], [-11.98, 6.47, 29.48], [-13.2, 4.29, 27.98], [-10.74, 4.28, 25.71], [-11.96, 6.47, 24.22], [-10.98, 7.15, 20.69], [-10.97, 4.3, 20.71], [-13.24, 8.65, 33.31], [-14.47, 6.47, 31.8], [-0.86, 4.29, 29.48], [-2.09, 2.11, 27.98], [-14.45, 6.46, 25.71], [-0.88, 4.23, 24.18], [-13.62, 8.16, 21.04], [-14.72, 5.52, 19.59], [-2.13, 6.47, 33.31], [-3.36, 4.29, 31.8], [-4.57, 6.47, 29.48], [-5.79, 4.29, 27.98], [-3.34, 4.28, 25.71], [-4.55, 6.46, 24.19], [-1.81, 7.02, 20.65], [-2.42, 4.3, 20.46]], "relaxed_positions_A": [[-9.88, 9.92, 7.01], [-9.88, 3.95, 7.09], [-11.52, 11.81, 8.52], [-11.52, 9.26, 8.59], [-9.88, 10.0, 10.14], [-9.88, 3.86, 10.16], [-11.52, 11.82, 11.73], [-11.52, 9.24, 11.73], [-9.88, 10.0, 13.32], [-9.88, 3.86, 13.31], [-11.53, 11.84, 14.92], [-11.53, 9.24, 14.89], [-9.89, 10.02, 16.49], [-9.88, 3.86, 16.47], [-11.54, 11.91, 18.14], [-11.55, 9.2, 17.93], [-8.23, 5.56, 7.01], [-8.23, 8.32, 7.09], [-9.88, 7.44, 8.52], [-9.88, 4.9, 8.59], [-8.23, 5.64, 10.14], [-8.23, 8.22, 10.16], [-9.88, 7.46, 11.73], [-9.88, 4.88, 11.73], [-8.23, 5.64, 13.31], [-8.23, 8.22, 13.32], [-9.88, 7.47, 14.91], [-9.88, 4.88, 14.88], [-8.23, 5.65, 16.47], [-8.23, 8.21, 16.48], [-9.87, 7.48, 18.11], [-9.89, 4.87, 17.94], [-6.58, 9.92, 7.01], [-6.58, 3.95, 7.09], [-8.23, 3.08, 8.52], [-8.23, 9.26, 8.59], [-6.58, 10.0, 10.14], [-6.59, 3.86, 10.16], [-8.23, 3.09, 11.73], [-8.23, 9.24, 11.73], [-6.58, 10.0, 13.31], [-6.59, 3.86, 13.31], [-8.23, 3.11, 14.91], [-8.23, 9.24, 14.89], [-6.58, 10.02, 16.49], [-6.59, 3.84, 16.47], [-8.23, 3.14, 18.08], [-8.23, 9.2, 17.98], [-4.94, 5.56, 7.01], [-4.94, 8.32, 7.09], [-6.58, 7.44, 8.52], [-6.59, 4.9, 8.59], [-4.94, 5.64, 10.14], [-4.94, 8.22, 10.16], [-6.58, 7.46, 11.73], [-6.58, 4.88, 11.73], [-4.94, 5.64, 13.31], [-4.94, 8.22, 13.31], [-6.58, 7.47, 14.91], [-6.59, 4.88, 14.88], [-4.93, 5.65, 16.5], [-4.92, 8.19, 16.47], [-6.52, 7.49, 18.08], [-6.54, 4.85, 17.92], [-3.29, 1.19, 7.01], [-3.29, 3.95, 7.09], [-4.94, 3.08, 8.52], [-4.94, 9.26, 8.59], [-3.29, 1.27, 10.14], [-3.29, 3.86, 10.16], [-4.94, 3.09, 11.73], [-4.94, 9.24, 11.73], [-3.29, 1.27, 13.31], [-3.29, 3.86, 13.3], [-4.94, 3.11, 14.9], [-4.94, 9.24, 14.88], [-3.29, 1.29, 16.47], [-3.3, 3.83, 16.44], [-4.92, 3.19, 18.13], [-4.92, 9.22, 17.93], [-1.65, 5.56, 7.01], [-1.65, 8.32, 7.09], [-3.29, 7.44, 8.52], [-3.29, 4.9, 8.59], [-1.65, 5.64, 10.14], [-1.65, 8.22, 10.16], [-3.29, 7.46, 11.73], [-3.29, 4.88, 11.73], [-1.65, 5.64, 13.31], [-1.64, 8.22, 13.31], [-3.29, 7.47, 14.91], [-3.29, 4.88, 14.87], [-1.65, 5.64, 16.5], [-1.66, 8.19, 16.48], [-3.28, 7.47, 18.15], [-3.28, 4.86, 17.9], [-14.81, 5.56, 7.01], [-14.81, 8.32, 7.09], [-1.65, 3.08, 8.52], [-1.65, 0.54, 8.59], [-0.0, 1.27, 10.14], [-0.0, 3.86, 10.16], [-1.65, 3.09, 11.73], [-1.65, 0.51, 11.73], [-14.81, 5.64, 13.31], [-14.81, 8.22, 13.3], [-1.65, 3.1, 14.89], [-1.65, 0.51, 14.88], [-14.82, 5.65, 16.47], [-14.82, 8.19, 16.44], [-1.66, 3.15, 18.05], [-1.65, 0.5, 17.94], [-13.17, 9.92, 7.01], [-13.17, 3.95, 7.09], [-14.81, 11.81, 8.52], [-0.0, 4.9, 8.59], [-13.17, 10.0, 10.14], [-13.17, 12.58, 10.16], [0.0, 7.46, 11.73], [0.0, 4.88, 11.73], [-13.17, 10.0, 13.32], [-13.17, 12.58, 13.32], [0.0, 7.47, 14.91], [-14.82, 9.24, 14.88], [-13.18, 10.0, 16.52], [-13.19, 12.55, 16.51], [-0.05, 7.46, 18.11], [-14.83, 9.19, 17.93], [-11.52, 5.56, 7.01], [-11.52, 8.32, 7.09], [-13.17, 7.44, 8.52], [-13.17, 4.9, 8.59], [-11.52, 5.64, 10.14], [-11.52, 8.22, 10.16], [-13.17, 7.46, 11.73], [-13.17, 4.88, 11.73], [-11.52, 5.64, 13.32], [-11.52, 8.22, 13.31], [-13.17, 7.47, 14.91], [-13.17, 4.88, 14.89], [-11.52, 5.66, 16.52], [-11.52, 8.18, 16.49], [-13.21, 7.55, 18.16], [-13.16, 4.88, 17.95], [-5.69, 8.49, 33.46], [-6.91, 6.31, 31.96], [-8.12, 8.49, 29.63], [-9.35, 6.31, 28.14], [-6.89, 6.3, 25.87], [-8.13, 8.5, 24.35], [-4.96, 7.01, 20.58], [-8.06, 5.67, 19.53], [-9.39, 10.67, 33.46], [-10.61, 8.49, 31.96], [-11.82, 10.67, 29.63], [-13.05, 8.49, 28.14], [-10.59, 8.48, 25.87], [-11.87, 10.76, 24.25], [-8.41, 3.28, 21.29], [-10.01, 10.0, 19.54], [-13.09, 4.13, 33.46], [-14.32, 10.67, 31.96], [-0.71, 8.49, 29.63], [-1.94, 6.31, 28.14], [-14.29, 10.67, 25.87], [-0.74, 8.47, 24.39], [-13.17, 4.04, 22.4], [-13.35, 10.8, 20.28], [-1.98, 1.94, 33.46], [-3.21, 8.49, 31.96], [-4.42, 1.94, 29.63], [-5.64, 8.49, 28.14], [-3.18, 8.48, 25.87], [-4.28, 1.96, 24.21], [-1.73, 1.91, 22.3], [-3.28, 1.24, 19.58], [-5.69, 4.13, 33.46], [-6.91, 1.95, 31.96], [-8.12, 4.13, 29.63], [-9.35, 10.67, 28.14], [-6.89, 1.94, 25.87], [-8.11, 4.13, 24.4], [-4.96, 4.19, 21.01], [-6.57, 9.96, 19.56], [-9.39, 6.31, 33.46], [-10.61, 4.13, 31.96], [-11.82, 6.31, 29.63], [-13.05, 4.13, 28.14], [-10.59, 4.12, 25.87], [-11.8, 6.31, 24.35], [-10.43, 7.25, 21.11], [-11.03, 4.49, 20.7], [-13.09, 8.49, 33.46], [-14.32, 6.31, 31.96], [-0.71, 4.13, 29.63], [-1.94, 1.95, 28.14], [-14.29, 6.3, 25.87], [-0.72, 4.07, 24.3], [-13.19, 8.1, 21.12], [-14.73, 5.58, 19.56], [-1.98, 6.31, 33.46], [-3.21, 4.13, 31.96], [-4.42, 6.31, 29.63], [-5.64, 4.13, 28.14], [-3.18, 4.12, 25.87], [-4.4, 6.3, 24.31], [-1.71, 7.04, 20.65], [-2.15, 4.24, 20.63]], "largest_force_eV_per_A": 0.075}, "notes_on_the_results": {"warnings": ["Sb has few states at its Fermi level, which its faces, strain or doping can therefore move, and it's calculated without spin–orbit coupling.", "The joined cell has rearranged, moving an atom of Sb in Sb by 2.2 Å, and another search could end elsewhere."]}, "run_times": ["structure search with the learned potential PET-MAD and D3 (208 atoms): 395 s on 16 vCPUs (AMD EPYC).", "r²SCAN+rVV10 relaxation of a slab in our DFT code, 3 runs (64 to 208 atoms): 52 to 1,375 s each on 16 vCPUs (AMD EPYC).", "r²SCAN+rVV10 single point of a slab in our DFT code, 2 runs (144 to 208 atoms): 112 to 531 s each on 60 vCPUs (AMD EPYC).", "r²SCAN+rVV10 single point of a slab in our DFT code (64 atoms): 134 s on 16 vCPUs (AMD EPYC)."]}